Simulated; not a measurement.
{"formula": "CsAmTe2", "space_group": "R-3m", "property": "optical response and colour of a metal", "method": {"name": "r²SCAN+rVV10", "program": "dft", "known_error": "In our tests on 21 metals, its reflectance near 633 nm missed the measured one by 4 percentage points in the median, but by 19 to 28 in copper, TiN and AuAl₂, and in an earlier test by 38 in VN."}, "notes": ["The spectrum is that of independent particles, without local fields or spin–orbit coupling. The free electrons' damping isn't calculated, but taken as 0.1 eV. The transitions between bands are smeared by 0.1 eV, and their lifetimes, which would smooth peaks and dips, are left out.", "A reflectance is a flat surface's at normal incidence, and the colour is that of its mirror reflection in daylight. They and ε are means over polarisations. The film is free-standing and has that mean ε, and the sunlight is AM1.5G. The sphere is far smaller than the wavelength, and a value for a range is a mean over photon energy. The dip is the lowest clear local minimum from 390 to 750 nm, and its place is only rough.", "These are the figures of the magnetic order that is given, and can change much with that order. The plasma energy and colour can be far off if the moments are false. Correlation, which makes the electrons of a narrow f band heavier, is left out, so the real plasma energies are probably lower. r²SCAN+rVV10 misplaces the f levels of Am, so the transitions from or to them are unreliable.", "The lowest plasmon is taken as the first energy at which ε₁ rises through zero with an ε₂ under 2, or under 5 if that zero is sharp. The strongest peak of energy loss can lie far higher. Over 8 eV ε₁ often grazes zero, so the plasmon can be many eV wide, and another zero could have counted. Its energy hasn't been tested against measurement.", "The remaining notes are on the crystal's structure and ground state.", "Nearly all the compounds of Am from which the hull is built are copies of like elements' compounds, so a missing competing phase is likelier than usual.", "A partly filled 5f shell has several states in r²SCAN, and a calculation can end in one that is up to 0.1 eV per atom above the lowest, with another gap and another ranking of the magnetic orders. In our tests, r²SCAN's volumes for metals with moments on americium ran from 4 to 15% too large. In our tests against measurement, r²SCAN bound trivalent americium too weakly, by about 0.8 eV for each Am atom, and tetravalent by 0.4. So it can make americium divalent where it really isn't.", "The ground state's moments on americium are the spins alone, without the orbital moments that spin–orbit coupling brings. In trivalent americium, the usual kind, the orbital moment cancels the spin, so americium may really have no moment.", "DFT can miss strong correlation in the 5f bands of americium, so the real states at the Fermi level may be quite different.", "r²SCAN+rVV10 can give a metal moments that are too large, or that the real one lacks, and can choose the wrong order."], "caution": "The crystal's structure or ground state is in some doubt; see the notes after the results.", "structure": {"cell": {"a": 4.645, "c": 26.256}, "sites": [["Cs", "3a", 0, 0, 0], ["Am", "3b", 0, 0, 0.5], ["Te", "6c", 0, 0, 0.2303]], "relaxed_in": "r²SCAN+rVV10", "starting_structure": "a guess, made by putting other elements into another crystal's structure, with its cell estimated from like compounds, by learned potentials and a fit to DFT's volumes"}, "values": {"unscreened_plasma_energy_of_free_electrons_eV": 1.61, "least_unscreened_plasma_energy_over_polarisations_eV": 0.55, "polarisation_of_plasmon_and_onset": "across c", "lowest_plasmon_eV": 9.25, "interband_onset_eV": null, "reflectance_percent": {"450 nm": 19, "550 nm": 19, "633 nm": 21, "650 nm": 22}, "permittivity_at_633_nm": {"ε1": 5.5, "ε2": 3.3}, "dip_in_reflectance": {"wavelength_nm": 500, "reflectance_percent": 15}, "interband_ε2": {"0.5 eV": 4.0, "0.75 eV": 1.9, "1 eV": 1.1, "1.25 eV": 1.6, "1.5 eV": 1.5, "2 eV": 3.3, "3 eV": 3.6, "5 eV": 5.6}, "colour_CIELAB": {"L*": 51, "a*": 7, "b*": 1, "C*": 7}, "sunlight_absorbed_by_an_opaque_piece_percent": 79, "daylight_through_a_10_nm_film_percent": 72, "width_of_hyperbolic_range_eV": 0.22, "absorption_of_a_small_sphere_in_water_um2_per_um3": {"400 to 700 nm": 7.4, "700 to 1350 nm": 3.5}, "mean_interband_ε2_from_800_to_2500_nm": 1.8}, "ground_state": {"method": "r²SCAN+rVV10", "program": "dft", "energy_above_hull_meV_per_atom": 12, "magnetic_order": "ferromagnetic", "kind_of_order_is_decided_in_this_method": false}, "notes_on_the_results": {"notes": ["The free electrons' plasma energy is 1.61 eV (1.9 across c and 0.6 along c). The plasmon is given for light polarised across c, where the crystal conducts best. That polarisation's ε₁ first rises through zero at 0.84 eV, but with an ε₂ of 2.7 that is too damped to count as a plasmon. With such a loss a zero counts only if its width is under a fifth of its energy, and this one's width is 0.30 eV, which depends on the assumed damping. The lowest zero that is sharp, or has little loss, is the plasmon at 9.25 eV.", "Up to 8 eV, the mean ε₂ of the transitions between bands has local peaks of 3.4 at 2.1 eV, 6.0 at 4.3 eV and 7.3 at 6.4 eV. For light polarised across c, the ε₂ of the transitions between bands is already over 1 at 0.3 eV, the lowest energy that is looked at, so no onset is given. A clear window, in which it stays under 1 just above the plasmon, is looked for only where the plasmon lies under 5 eV.", "Between 0.5 and 5 eV, a small sphere of it in water absorbs with its most prominent peak at 0.74 eV, where its cross-section for each volume is 13 μm² per μm³ and ε is −2.2 + 3.6i for the polarisation that absorbs most. By 5 eV that cross-section has risen further, to 34. The sphere's plasmon needs ε₁ near −3.5 and a small ε₂.", "From 0.3 eV, the lowest energy that is looked at, to 0.52 eV the crystal is hyperbolic: ε₁ is negative for one polarisation and positive for another, and in both larger in size than ε₂. The loss matters least at 0.44 eV, where ε is −14 + 11i across c and 5.2 + 1.3i along c. Its upper end is set by the negative ε₁, and just beyond it ε is −7.5 + 7.7i across c.", "The remaining notes are on the crystal's structure and ground state.", "The magnetic order is undecided, since the lowest states are too close to rank with confidence."]}, "run_times": {"this_property": ["r²SCAN+rVV10 single point with independent-particle optics (4 atoms, 1,350 k-points, 56 empty bands, k·p interpolation between the k-points, spin-polarised): 6.7 min on 16 vCPUs (Intel Xeon)."]}}